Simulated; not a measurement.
{"formula": "CaAl2SiO6", "space_group": "Cc", "property": "effective masses", "method": {"name": "r²SCAN without spin–orbit coupling or phonons, as the bare bands' conductivity masses, averaged over each edge's carriers at 300 K", "program": "The DFT code and BoltzTraP2 26.3.1"}, "notes": ["A carrier's mass is the harmonic mean over directions.", "The distance to the next band is the least at one k-point, among the states within 0.1 eV of the edge.", "Coordinates of k are in the reciprocal axes of the conventional cell.", "The remaining notes are on the crystal's structure and ground state.", "The gap in r²SCAN is typically 20 to 30% too narrow, by our tests."], "caution": "Some of these results are doubtful; see the notes after them.", "structure": {"cell": {"a": 9.631, "b": 8.632, "c": 5.268, "beta": 105.91}, "sites": [["Ca", "4a", 0, 0.1865, 0], ["Al", "4a", 0.0081, 0.4107, 0.5208], ["Al", "4a", 0.2971, 0.402, 0.9696], ["Si", "4a", 0.2223, 0.0963, 0.5419], ["O", "4a", 0.1065, 0.4266, 0.8833], ["O", "4a", 0.1402, 0.2575, 0.4626], ["O", "4a", 0.1625, 0.0111, 0.7714], ["O", "4a", 0.3736, 0.4742, 0.733], ["O", "4a", 0.3719, 0.2226, 0.0802], ["O", "4a", 0.3973, 0.0897, 0.634]], "relaxed_in": "r²SCAN", "starting_structure": "a calculated one from the Materials Project"}, "values": {"electron_mass_mₑ": 0.46, "electron_masses_by_direction_mₑ": {"at 13° from a": 0.43, "along b": 0.47, "at 13° from the normal to the ab plane": 0.48}, "electron_density_of_states_mass_mₑ": 0.45, "effective_density_of_conduction_states_at_300_K_per_cm3": 7.6e+18, "conduction_bottom_at": "Γ", "distance_to_the_next_conduction_band_eV": 1.95, "hole_mass_mₑ": 12, "hole_masses_by_direction_mₑ": {"at 9° from c": 7.0, "along b": 16, "at 9° from the normal to the bc plane": 22}, "hole_density_of_states_mass_mₑ": 13, "effective_density_of_valence_states_at_300_K_per_cm3": 1.2e+21, "valence_top_at": "zone-boundary point k = (1, 0, 0)", "distance_to_the_next_valence_band_eV": 0.0}, "ground_state": {"method": "r²SCAN", "program": "dft", "energy_above_hull_meV_per_atom": 56, "magnetic_order": "none"}, "notes_on_the_results": {"notes": ["The remaining notes are on the crystal's structure and ground state.", "Another structure of this formula, one from the Materials Project in space group C2, lies 36 meV per atom below the crystal."], "on_the_method": {"known_error": "We have no test on bands as narrow as its holes', whose masses depend strongly on the functional, and whose real carriers often hop as small polarons, while in our tests the electrons' masses of 12 semiconductors were 8% off HSE06's."}}, "run_times": {"this_property": ["r²SCAN single point with band energies, 5 runs (20 atoms, 45 k-points): from 8 s (bands at 84 k-points) to 38 s (bands at 320 k-points) on 16 vCPUs, summing to 2.1 min.", "r²SCAN single point with band energies (20 atoms, 45 k-points, bands at 1 k-point): 9 s on 4 vCPUs (AMD EPYC).", "BoltzTraP2, band interpolation and Boltzmann transport (20 atoms, 6 bands, 508 irreducible k-points): 9 s on 4 vCPUs (AMD EPYC).", "Together these used 35 vCPU-minutes."]}}